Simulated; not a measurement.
{"formula": "NbO(AsO4)", "space_group": "P4/n", "property": "spin–orbit splittings at the band edges", "method": {"name": "r²SCAN with spin–orbit coupling", "program": "dft", "known_error": "In our tests on 11 semiconductors with no atom heavier than tellurium, r²SCAN's split-off energies were typically 5% under the measured ones (in Carrier and Wei, arXiv:cond-mat/0403409), while its gaps are usually too narrow, and its spin splittings have had only one test against measurement (Sakano et al., arXiv:1205.3005)."}, "notes": ["The bands, and so the gap, were made self-consistent with spin–orbit coupling, with no atom moved.", "The crystal has an inversion, which with time reversal keeps every level twofold, so no band's spins are split.", "Coordinates of k are in the reciprocal axes of the conventional cell.", "The remaining notes are on the crystal's structure and ground state.", "In a wide-gap oxide of Ti, V, Nb, Ta, Mo or W, the gap in r²SCAN is typically 0 to 15% below the measured edge of absorption, by our tests."], "structure": {"origin_choice": 2, "cell": {"a": 6.569, "c": 4.083}, "sites": [["Nb", "2c", 0.25, 0.25, 0.2932], ["As", "2a", 0.25, 0.75, 0], ["O", "2c", 0.25, 0.25, 0.7257], ["O", "8g", 0.0464, 0.6974, 0.7675]], "relaxed_in": "r²SCAN", "starting_structure": "a calculated one, made by putting other elements into a structure from the Materials Project or the Crystallography Open Database and relaxing it with the learned potential PET-OMat"}, "values": {"r²SCAN_gap_without_the_coupling_eV": 3.66, "r²SCAN_gap_with_the_coupling_eV": 3.65, "valence_top_at": "near k = (0.48, 0.06, 0.5)", "conduction_bottom_at": "Γ", "valence_spin_splitting_meV": 0, "valence_spin_splitting_coefficient_α_eV_Å": 0, "conduction_spin_splitting_meV": 0, "conduction_spin_splitting_coefficient_α_eV_Å": 0}, "ground_state": {"method": "r²SCAN", "program": "dft", "energy_above_hull_meV_per_atom": 0, "magnetic_order": "none"}, "notes_on_the_results": {"notes": ["Without the coupling, neither edge is a threefold level that lies clear of the other bands, so no split-off energy is given."]}, "run_times": {"this_property": ["r²SCAN+SOC single point with band energies (14 atoms, 48 k-points, with a search for the band edges over many further k-points): 8 s on 16 vCPUs (AMD EPYC)."]}}